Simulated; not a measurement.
{"formula": "HfTaCo", "space_group": "Fmmm", "property": "relaxed structure and formation energy", "method": {"name": "r²SCAN", "program": "our DFT code", "known_error": "On alloys and other crystals with few anions or none in our tests, it missed measured formation enthalpies by 0.05 eV per atom and volumes by 1.5% on average. Its competing phases and elements may have used any of our builds. Put on one zero, their energies agreed within 0.13 meV per atom in nine of ten, but about one magnetic run in fifty ended in another state."}, "notes": ["A learned potential took the relaxation's first steps, and DFT finished it. No distortion of lower symmetry was looked for, except any that an order of spins or orbitals brings, so the crystal may be unstable against one.", "The values with spin–orbit coupling rest on a further run, with no atom moved. All the others leave it out. In our tests on six compounds, our DFT code and VASP differed by 0.01 eV per atom on average in the coupling's effect on the formation energy.", "The hull is built from a list of measured and predicted phases of these elements, in the same method. Most of those were relaxed by a learned potential and then loosely by DFT, which in a few left the potential's cell as it was.", "In our tests the cohesive energies of 22 transition metals missed by 0.4 eV per atom on average, and a compound carries its elements' errors in proportion.", "The states at the Fermi level are averaged over about 0.1 eV.", "The formation energy is relative to hcp Hf, bcc Ta and ferromagnetic fcc Co (lower in r²SCAN than its usual form).", "Our list of phases has no other structure of this formula, so none was compared.", "r²SCAN puts the magnetic metals Cr, Fe and Co too low in energy beside many of their compounds, so one that has been made can seem unstable, most of all where that element is among its competing phases. In our tests, the formation energies of CoSb, Co₂P, Zr₂Co, HfCo₂, FeGe, FeSi and Cr₃Si lay about 0.1 to 0.2 eV per atom above measured ones, but those of Pt's alloys with Cr or Fe (CrPt₃, FePt, FePt₃ and Fe₃Pt) lay about as far below."], "values": {"formation_energy_eV_per_atom": -0.174, "energy_above_hull_meV_per_atom": 104, "cohesive_energy_eV_per_atom": 6.52, "band_gap_eV": 0.0, "states_at_fermi_level_per_eV_per_atom": 0.78, "unenhanced_sommerfeld_coefficient_mJ_per_K2_per_mol_of_atoms": 1.84, "density_g_per_cm3": 14.2, "volume_Å3_per_atom": 16.31, "magnetic_order": "none", "formation_energy_with_spin_orbit_eV_per_atom": -0.186, "band_gap_with_spin_orbit_eV": 0.0, "states_at_fermi_level_with_spin_orbit_per_eV_per_atom": 0.74, "dimensions_of_bonding": 3, "is_polar": false, "nearest_neighbours_Å": {"Co–Co": 2.59, "Ta–Co": 2.61, "Hf–Co": 2.66}, "neighbours": {"Hf": "4 Co at 2.66 Å, 3 Hf (1 at 2.89 and 2 at 2.93 Å) and 8 Ta (2 at 3.16, 4 at 3.30 and 2 at 3.33 Å)", "Ta": "4 Co at 2.61 Å, 3 Ta (1 at 2.88 and 2 at 3.02 Å) and 8 Hf (2 at 3.16, 4 at 3.30 and 2 at 3.33 Å)", "Co": "2 Co at 2.59 Å, 4 Ta at 2.61 Å and 4 Hf at 2.66 Å"}, "lowest_mixture_of_other_formulas": [{"formula": "HfCo", "space_group": "Pm-3m", "share_of_atoms": 0.667, "formation_energy_eV_per_atom": -0.412, "structure_is_from": "the Materials Project"}, {"formula": "Ta", "space_group": "P-42_1m", "share_of_atoms": 0.333, "formation_energy_eV_per_atom": -0.01, "lies_below_the_elements_reference": true, "structure_is_from": "the Materials Project"}], "energy_above_that_mixture_meV_per_atom": 104}, "structure": {"cell": {"a": 5.179, "b": 8.517, "c": 8.875}, "sites": [["Hf", "8h", 0, 0.1696, 0], ["Ta", "8i", 0, 0, 0.3379], ["Co", "8f", 0.25, 0.25, 0.25]], "relaxed_in": "r²SCAN", "before_relaxation": {"source": "a calculated one from the Open Quantum Materials Database", "space_group": "Fmmm", "cell": {"a": 5.173, "b": 8.669, "c": 8.804}, "sites": [["Hf", "8h", 0, 0.1669, 0], ["Ta", "8i", 0, 0, 0.3377], ["Co", "8f", 0.25, 0.25, 0.25]]}}, "notes_on_the_results": {"notes": ["The relaxed crystal is itself among the listed phases, one from OQMD.", "No lower state came from starting with parallel or opposed spins. The first, coarse run had moments, which died in the relaxation."]}, "run_times": {"relaxation_and_ground_state": ["The learned potential PET-OMat, first guess at the structure, which DFT may not use (6 atoms): 12 s on 4 vCPUs (AMD EPYC).", "Our DFT code, r²SCAN single point, 12 runs: from 9 s (6 atoms, 7×7×7 k-mesh, light settings) to 47 s (12 atoms, 180 k-points, spin-polarised, light settings) on 4 vCPUs (AMD EPYC), summing to 5.0 min.", "Our DFT code, r²SCAN relaxation, 2 runs (6 atoms, 360 k-points, spin-polarised): 19 s (6 steps) and 24 s (7 steps) on 16 vCPUs (AMD EPYC).", "Our DFT code, r²SCAN single point with band energies (6 atoms, 8×8×8 k-mesh, bands at 367 k-points): 9 s on 16 vCPUs (AMD EPYC).", "Our DFT code, r²SCAN single point with density of states (6 atoms, 6×6×6 k-mesh, 12×12×12 k-mesh for the density of states): 16 s on 4 vCPUs (AMD EPYC).", "Our DFT code, r²SCAN+SOC single point with density of states (6 atoms, 6×6×6 k-mesh, 12×12×12 k-mesh for the density of states): 37 s on 16 vCPUs (AMD EPYC).", "Together these used 46 vCPU-minutes."]}}